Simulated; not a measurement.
{"formula": "LiCaNpN3", "space_group": "P2_1/m", "property": "band gap", "method": {"name": "HSE06, without phonons or spin–orbit coupling", "program": "dft", "known_error": "We have no test on such magnets, and in our tests on four magnetic dioxides of actinides HSE06 missed the measured gap by 0.3 eV on average."}, "notes": ["Whether the gap is direct is judged in the zone of the magnetic cell, which is twice as large as the crystal's primitive cell and folds its bands.", "Spin–orbit coupling, which is left out, splits a partly filled f shell, and may change this gap markedly.", "The remaining notes are on the crystal's structure and ground state.", "A partly filled 5f shell has several states in r²SCAN, and a calculation can end in one that is up to 0.1 eV per atom above the lowest, with another gap and another ranking of the magnetic orders.", "The ground state's moments on neptunium are the spins alone, without the orbital moments that spin–orbit coupling brings. The real moments on neptunium, and their order, may be quite different, or they may vanish.", "r²SCAN puts the filled 5f levels of neptunium too high and the empty ones too low, so the real gap may be much wider than r²SCAN's.", "r²SCAN can choose the wrong magnetic order, or give one to a crystal that really has none."], "values": {"band_gap_eV": 2.44, "gap_type": "indirect, but nearly direct", "least_direct_gap_eV": 2.47, "band_gap_with_spin_orbit_eV": null}, "structure": {"cell": {"a": 5.962, "b": 3.547, "c": 8.318, "beta": 103.31}, "sites": [["Li", "2e", 0.157, 0.25, 0.0483], ["Ca", "2e", 0.866, 0.25, 0.3088], ["Np", "2e", 0.6287, 0.25, 0.675], ["N", "2e", 0.2932, 0.25, 0.499], ["N", "2e", 0.4615, 0.25, 0.2118], ["N", "2e", 0.9469, 0.25, 0.8149]], "relaxed_in": "r²SCAN", "starting_structure": "a calculated one from the Alexandria database"}, "ground_state": {"method": "r²SCAN", "program": "dft", "energy_above_hull_meV_per_atom": 82, "band_gap_eV": 1.24, "band_gap_with_spin_orbit_eV": 0.91, "magnetic_order": "antiferromagnetic"}, "notes_on_the_results": {"notes": ["HSE06 with spin–orbit coupling isn't set up here for magnets. The change that the coupling makes in r²SCAN would leave a gap of 2.11 eV, but what it does to this partly filled shell there needn't hold in HSE06."]}, "run_times": {"this_property": ["HSE06 single point with band energies, 2 runs (24 atoms, 24 k-points, bands at 6 k-points, spin-polarised): 7.5 to 12 min each on 16 vCPUs.", "PBEsol+U single point, 2 runs (24 atoms, 12 k-points, spin-polarised): 12 to 14 s each on 4 vCPUs (AMD EPYC).", "PBEsol+U search for the lowest filling of the orbitals (24 atoms, 12 k-points, spin-polarised, light settings): 12 s on 4 vCPUs (AMD EPYC).", "Together these used 5.3 vCPU-hours."]}}